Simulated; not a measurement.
{"formula": "ScAuIn", "space_group": "P6_3/mmc", "property": "plasma frequency and Fermi velocity", "method": {"name": "r²SCAN", "program": "The DFT code and BoltzTraP2 26.3.1", "known_error": "In our tests on 28 metals, its plasma frequencies missed the measured ones by 13% in the median and were mostly too high, most of all in the magnets Fe and FeSn, at 1.7 and 2.6 times the measured."}, "notes": ["BoltzTraP2 interpolated the bands from 320 irreducible k-points. The sums over the Fermi surface are at 300 K, without spin–orbit coupling. The plasma frequency is Drude's, unscreened. All electrons are taken to have one mean free path λ, which isn't calculated. Correlations that make electrons heavier are left out."], "caution": "The crystal's structure or ground state is in some doubt; see the notes after the results.", "structure": {"cell": {"a": 4.81, "c": 6.038}, "sites": [["Sc", "2c", "1/3", "2/3", 0.25], ["Au", "2d", "1/3", "2/3", 0.75], ["In", "2a", 0, 0, 0]], "relaxed_in": "r²SCAN", "starting_structure": "a calculated one from the Alexandria database"}, "values": {"plasma_frequency_eV": 5.31, "rms_fermi_velocity_1e5_m_per_s": 6.91, "resistivity_times_mean_free_path_1e-16_ohm_m2": 12.6, "lowest_plasma_frequency_eV": 4.64, "highest_plasma_frequency_eV": 6.44, "resistivity_times_mean_free_path_along_best_axis_1e-16_ohm_m2": 8.72, "resistivity_times_mean_free_path_along_worst_axis_1e-16_ohm_m2": 16.2}, "ground_state": {"method": "r²SCAN", "program": "dft", "energy_above_hull_meV_per_atom": 55, "magnetic_order": "none"}, "notes_on_the_results": {"notes": ["The plasma frequency is 4.64 eV in the ab plane and 6.44 along c, with a root mean square of 5.31. On their own k-mesh, these sums have 0.45 states per eV and atom at the Fermi level.", "The resistivity times λ is 16.2 × 10⁻¹⁶ Ω m² in the ab plane and 8.72 along c, with a harmonic mean of 12.6.", "The remaining notes are on the crystal's structure and ground state.", "The crystal lies 55 meV per atom above another structure of this formula, one built by analogy with a form of ScAuAl, in space group P-62c."]}, "run_times": {"this_property": ["r²SCAN single point with band energies, 2 runs (6 atoms, 448 k-points): 6 s (bands at 70 k-points) and 7 s (bands at 144 k-points) on 4 vCPUs (AMD EPYC).", "r²SCAN single point with band energies, 3 runs (6 atoms, 448 k-points, bands at 320 k-points): 5 to 11 s each on 16 vCPUs, summing to 26 s.", "BoltzTraP2, band interpolation and Boltzmann transport, 3 runs (6 atoms, 4 bands): from 8 s (70 irreducible k-points) to 12 s (320 irreducible k-points) on 4 vCPUs (Intel Xeon), summing to 30 s.", "Together these used 9.8 vCPU-minutes."]}}